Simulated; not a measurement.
{"material": "amorphous SiO₂/largely crystalline HfO₂ with an oxide layer of 75% Sc and 25% Nb", "family": "dipole layers between amorphous silica and largely crystalline hafnia", "design": {"dopant": "Sc", "codopant": "Nb", "share": 25}, "added_cations_1e14_per_cm2": {"Nb": 1.81, "Sc": 5.44}, "method": "Learned potentials made this structure. NEP89 quenched the two films, and PET-MAD relaxed them, and then, with every mass set to 25 u, melted the middle of the stack at 5000 K, held it at 3200 K for 4.5 ps, cooled it to 1400 K in 9 ps and then to 100 K, and relaxed it. r²SCAN at 500 eV (PAW, Γ point, dipole correction) then relaxed it for up to 12 steps, towards 0.12 eV/Å. Atoms tagged 0 stayed where the potentials put them, and those tagged 2 moved as one body. The undoped stacks' and crystalline oxides' values were calculated beforehand in the DFT code, with the same PAW files. A threshold shift is the vacuum step of a blank, which is the same stack with a layer of HfO₂, less this stack's.", "check_against_measurements": "This method missed its check: for six elements, differences between mean shifts were 0.32 V off, where 0.25 was allowed and predicting no change gives 0.44. That supports a large change's direction, and not its size. The other quantities are unchecked. No measured shift was compared for Nb. Measured with Sc alone, in other stacks: −0.05 V for a whole film of its oxide, with fixed charge taken out (Adachi et al., ECS Transactions 11(4), 157, 2007).", "limits": "There is no silicon channel, gate metal or fixed charge, and the layer was put at the interface by hand. The potentials have no explicit long-range electrostatics. PET-MAD's energies favour large dipoles more than r²SCAN's do, so it probably exaggerates differences between layers. The slab's free faces can set its gap. The melt's height is fixed by an assumed volume for each oxide, which the added thickness mostly repeats.", "note": "This is one small glass. Its step scatters from glass to glass by 0.6 to 1.2 V, depending on the layer, so only the mean of many is a prediction. A state's shares are as the DFT code divides it among the atoms, and another division would give other shares.", "zero_of_the_shifts": "The blank only adds HfO₂ to HfO₂, which should shift nothing, yet its vacuum step lies 0.26 ± 0.05 V from that of the stack with no layer, for an unknown cause. So the zero of these shifts is unsure by about that much, and those from the blank were mostly more negative than the measured ones. This layer's mean shift is negative from the blank and positive from the stack with no layer, so the calculation doesn't show which way it moves a threshold.", "threshold_shift_of_all_cells_V": {"mean": -0.209, "standard_error": 0.058, "cells": 128, "mean_from_the_stack_with_no_layer": 0.055}, "r2SCAN": {"vacuum_step_hafnia_less_silica_eV": -0.658, "slab_gap_eV": 3.781, "highest_filled_state_shares": {"O": 0.94, "Si": 0.0, "Hf": 0.05, "Nb": 0.0, "Sc": 0.02}, "lowest_empty_state_shares": {"O": 0.33, "Si": 0.01, "Hf": 0.04, "Nb": 0.53, "Sc": 0.1}, "threshold_shift_V": -1.164, "largest_force_left_eV_per_angstrom": 0.077, "dopants": {"Nb": {"effective_coordination_number": 4.52, "oxygen_bond_angstrom": 1.904, "share_of_its_oxygens_on_Si": 0.4, "share_of_its_oxygens_on_Hf": 0.4}, "Sc": {"effective_coordination_number": 4.54, "oxygen_bond_angstrom": 2.071, "share_of_its_oxygens_on_Si": 0.44, "share_of_its_oxygens_on_Hf": 0.48}}, "Si_O_Si_bridges": 39, "oxygens_on_one_Si": 17, "O_O_bonds": 0}, "structure_from_the_learned_potentials": {"cell_angstrom": [10.5, 10.5, 29.0], "elements": "O O Si O O O O O O Si Si Si Si O O Si O Si O O O Si Si O O Si O O Si O O O O Si O Si Si O O Si O O O O O O O O Si O O O Si O O O O Si Si Si Si O Si Si O O O O O Si O O Hf O O Hf O Hf Hf O O O Hf Hf O O Hf O Hf O Hf O O O Hf O Hf O O O O O Hf O O O O O O O O O O O O O O O O Hf O O Hf Hf O O O Hf O O Hf Hf O O O Hf O O Hf Hf O Hf Hf Hf Nb O O O Sc O O Sc O O O O Sc Nb Sc O O O O Sc Sc O", "tags": "1100100101001000111011101110101010011110011010010110010101100001001110102121212121212111222222121111122122221112111121111112112222112222122121221111111111111111111111", "positions_angstrom": [[0.681, 4.209, 12.61], [4.451, 8.787, 9.815], [0.344, 5.976, 6.191], [9.718, 9.804, 5.38], [4.502, 2.348, 10.538], [4.152, 6.838, 7.878], [7.251, 0.693, 5.264], [9.281, 4.404, 10.843], [0.529, 8.757, 7.499], [8.654, 0.263, 10.249], [0.458, 9.596, 8.871], [3.5, 6.407, 6.451], [4.168, 3.309, 14.819], [6.832, 5.11, 6.741], [0.654, 3.058, 7.923], [5.507, 4.121, 6.61], [7.125, 0.052, 9.699], [0.32, 3.989, 16.331], [7.843, 5.686, 9.082], [6.113, 8.684, 7.884], [6.8, 3.671, 10.285], [5.467, 3.147, 9.629], [7.809, 4.99, 10.556], [4.323, 5.068, 5.994], [2.943, 7.342, 11.35], [1.363, 7.42, 10.943], [3.478, 9.785, 12.057], [5.189, 3.599, 8.118], [0.252, 2.112, 9.204], [5.562, 2.706, 5.738], [4.294, 4.865, 15.215], [8.28, 10.356, 7.468], [9.551, 9.543, 9.701], [6.818, 10.139, 8.151], [4.544, 0.043, 5.348], [1.873, 4.381, 13.658], [2.589, 9.833, 13.483], [8.721, 0.123, 11.874], [0.328, 2.412, 16.608], [5.759, 1.071, 5.901], [3.595, 9.379, 7.498], [3.825, 2.363, 16.057], [8.111, 1.624, 13.992], [9.48, 6.137, 7.121], [1.124, 10.369, 13.186], [8.721, 3.647, 7.472], [3.735, 7.748, 5.489], [0.992, 5.848, 10.475], [0.486, 8.895, 5.864], [0.949, 3.029, 10.358], [7.235, 5.872, 11.717], [1.92, 6.02, 6.669], [4.563, 8.34, 8.302], [9.367, 4.362, 15.631], [1.916, 9.595, 5.42], [3.651, 0.375, 14.208], [0.292, 7.362, 5.295], [4.141, 8.431, 11.351], [7.599, 0.411, 13.088], [8.717, 0.44, 5.996], [3.476, 9.358, 5.87], [0.119, 4.393, 5.713], [10.071, 3.192, 6.707], [0.384, 4.435, 11.033], [9.642, 1.796, 5.994], [0.574, 0.648, 8.495], [1.401, 8.626, 9.794], [0.351, 7.85, 12.094], [9.259, 1.716, 9.782], [8.234, 5.179, 7.608], [8.17, 7.858, 18.738], [5.866, 0.78, 7.497], [6.593, 5.826, 22.209], [6.35, 3.079, 19.393], [4.844, 6.939, 21.918], [6.847, 1.499, 17.964], [6.591, 4.452, 23.681], [4.752, 4.297, 19.564], [1.345, 3.162, 23.309], [5.314, 8.227, 18.487], [3.095, 4.453, 23.68], [6.687, 0.077, 19.991], [8.344, 8.412, 23.305], [4.359, 0.448, 16.212], [1.346, 9.667, 21.722], [2.956, 0.353, 20.124], [10.276, 1.368, 18.188], [8.614, 2.49, 18.646], [3.092, 5.826, 22.206], [3.093, 9.702, 23.681], [10.094, 0.579, 22.205], [10.094, 4.455, 23.682], [3.094, 2.012, 23.736], [6.594, 7.262, 23.734], [1.41, 9.344, 19.663], [1.345, 4.416, 21.725], [8.145, 4.191, 19.574], [10.038, 5.343, 20.04], [5.207, 7.399, 14.576], [4.906, 5.59, 18.014], [3.089, 9.604, 16.807], [8.342, 4.417, 21.726], [8.344, 3.162, 23.309], [8.487, 0.073, 17.817], [10.094, 2.014, 23.733], [3.093, 7.261, 23.732], [4.844, 1.69, 21.919], [10.094, 7.265, 23.733], [7.191, 5.339, 14.587], [10.175, 8.24, 20.006], [5.446, 2.764, 13.95], [8.342, 9.666, 21.721], [10.159, 7.031, 16.51], [10.102, 0.273, 20.084], [8.931, 7.189, 13.931], [4.901, 0.827, 18.19], [8.343, 6.941, 21.917], [0.787, 10.101, 17.845], [1.374, 7.652, 18.314], [1.313, 8.648, 16.392], [3.081, 5.675, 20.031], [6.366, 0.074, 16.221], [6.588, 6.74, 18.092], [6.593, 0.576, 22.208], [0.683, 4.813, 17.73], [6.797, 2.805, 16.556], [10.093, 9.705, 23.675], [1.345, 8.412, 23.305], [4.843, 9.664, 21.724], [1.345, 1.693, 21.918], [8.528, 9.556, 19.682], [1.509, 4.181, 19.549], [4.845, 4.414, 21.723], [6.594, 2.012, 23.735], [6.594, 9.703, 23.68], [4.844, 8.41, 23.307], [3.206, 8.426, 19.845], [8.343, 1.693, 21.917], [3.093, 0.576, 22.209], [9.988, 6.76, 18.554], [1.343, 6.942, 21.916], [4.656, 9.882, 19.597], [10.093, 5.827, 22.209], [4.845, 3.161, 23.307], [8.656, 6.23, 15.441], [8.286, 5.427, 17.965], [6.632, 5.653, 20.027], [2.427, 8.464, 14.398], [10.045, 9.142, 13.32], [3.199, 3.257, 19.125], [2.606, 5.794, 13.397], [3.435, 7.058, 18.446], [3.006, 3.185, 13.59], [6.173, 0.6, 12.394], [2.783, 6.955, 16.445], [5.482, 7.98, 12.047], [4.525, 1.476, 12.537], [3.608, 6.631, 14.808], [6.781, 7.104, 13.194], [7.795, 9.476, 13.873], [1.383, 4.413, 15.192], [0.577, 2.542, 19.506], [10.144, 9.371, 15.396], [7.392, 3.272, 14.821], [8.051, 9.49, 15.93], [7.404, 7.505, 16.287]]}, "structure_after_r2SCAN": {"cell_angstrom": [10.5, 10.5, 29.0], "elements": "O O Si O O O O O O Si Si Si Si O O Si O Si O O O Si Si O O Si O O Si O O O O Si O Si Si O O Si O O O O O O O O Si O O O Si O O O O Si Si Si Si O Si Si O O O O O Si O O Hf O O Hf O Hf Hf O O O Hf Hf O O Hf O Hf O Hf O O O Hf O Hf O O O O O Hf O O O O O O O O O O O O O O O O Hf O O Hf Hf O O O Hf O O Hf Hf O O O Hf O O Hf Hf O Hf Hf Hf Nb O O O Sc O O Sc O O O O Sc Nb Sc O O O O Sc Sc O", "tags": "1100100101001000111011101110101010011110011010010110010101100001001110102121212121212111222222121111122122221112111121111112112222112222122121221111111111111111111111", "positions_angstrom": [[0.63, 4.205, 12.608], [4.427, 8.8, 9.805], [0.344, 5.976, 6.191], [9.718, 9.804, 5.38], [4.473, 2.389, 10.555], [4.152, 6.838, 7.878], [7.251, 0.693, 5.264], [9.276, 4.385, 10.791], [0.529, 8.757, 7.499], [8.648, 0.276, 10.242], [0.458, 9.596, 8.871], [3.5, 6.407, 6.451], [4.109, 3.35, 14.822], [6.832, 5.11, 6.741], [0.654, 3.058, 7.923], [5.507, 4.121, 6.61], [7.122, 0.049, 9.694], [0.251, 4.016, 16.343], [7.838, 5.696, 9.075], [6.113, 8.684, 7.884], [6.786, 3.681, 10.272], [5.442, 3.169, 9.637], [7.805, 4.986, 10.542], [4.323, 5.068, 5.994], [2.94, 7.325, 11.333], [1.354, 7.416, 10.95], [3.454, 9.768, 12.058], [5.189, 3.599, 8.118], [0.248, 2.111, 9.202], [5.562, 2.706, 5.738], [4.225, 4.908, 15.207], [8.28, 10.356, 7.468], [9.55, 9.554, 9.702], [6.818, 10.139, 8.151], [4.544, 0.043, 5.348], [1.81, 4.398, 13.667], [2.555, 9.865, 13.469], [8.704, 0.17, 11.863], [0.229, 2.44, 16.619], [5.759, 1.071, 5.901], [3.595, 9.379, 7.498], [3.769, 2.397, 16.051], [8.1, 1.706, 13.963], [9.48, 6.137, 7.121], [1.102, 10.422, 13.145], [8.721, 3.647, 7.472], [3.735, 7.748, 5.489], [0.978, 5.844, 10.479], [0.486, 8.895, 5.864], [0.946, 3.025, 10.357], [7.25, 5.852, 11.722], [1.92, 6.02, 6.669], [4.563, 8.34, 8.302], [9.31, 4.417, 15.645], [1.916, 9.595, 5.42], [3.614, 0.409, 14.191], [0.292, 7.362, 5.295], [4.122, 8.432, 11.343], [7.59, 0.476, 13.084], [8.717, 0.44, 5.996], [3.476, 9.358, 5.87], [0.119, 4.393, 5.713], [10.071, 3.192, 6.707], [0.368, 4.43, 11.028], [9.642, 1.796, 5.994], [0.574, 0.648, 8.495], [1.39, 8.617, 9.79], [0.347, 7.861, 12.098], [9.248, 1.721, 9.752], [8.234, 5.179, 7.608], [8.082, 7.869, 18.767], [5.866, 0.78, 7.497], [6.508, 5.829, 22.215], [6.272, 3.117, 19.377], [4.759, 6.942, 21.924], [6.778, 1.538, 17.97], [6.506, 4.456, 23.687], [4.671, 4.327, 19.565], [1.26, 3.165, 23.315], [5.241, 8.256, 18.49], [3.01, 4.456, 23.686], [6.605, 0.098, 20.004], [8.259, 8.416, 23.311], [4.309, 0.482, 16.207], [1.261, 9.671, 21.728], [2.873, 0.371, 20.119], [10.195, 1.396, 18.208], [8.536, 2.516, 18.662], [3.008, 5.829, 22.212], [3.008, 9.706, 23.687], [10.009, 0.582, 22.211], [10.009, 4.459, 23.688], [3.009, 2.015, 23.742], [6.509, 7.265, 23.74], [1.336, 9.366, 19.673], [1.26, 4.42, 21.731], [8.065, 4.224, 19.576], [9.959, 5.368, 20.047], [5.128, 7.423, 14.534], [4.83, 5.618, 18.018], [3.024, 9.654, 16.803], [8.257, 4.42, 21.732], [8.259, 3.165, 23.314], [8.414, 0.093, 17.82], [10.009, 2.017, 23.739], [3.008, 7.265, 23.737], [4.759, 1.694, 21.924], [10.009, 7.268, 23.739], [7.12, 5.386, 14.594], [10.093, 8.27, 20.011], [5.396, 2.806, 13.961], [8.257, 9.67, 21.727], [10.057, 7.098, 16.534], [10.01, 0.296, 20.088], [8.87, 7.227, 13.948], [4.844, 0.846, 18.18], [8.258, 6.945, 21.923], [0.713, 10.137, 17.856], [1.3, 7.681, 18.323], [1.25, 8.698, 16.414], [3.001, 5.698, 20.039], [6.311, 0.106, 16.19], [6.508, 6.771, 18.094], [6.508, 0.58, 22.214], [0.614, 4.846, 17.734], [6.738, 2.834, 16.556], [10.008, 9.708, 23.68], [1.26, 8.416, 23.311], [4.758, 9.667, 21.73], [1.26, 1.697, 21.924], [8.439, 9.575, 19.69], [1.434, 4.196, 19.559], [4.76, 4.418, 21.729], [6.51, 2.015, 23.74], [6.509, 9.706, 23.686], [4.759, 8.413, 23.313], [3.132, 8.45, 19.847], [8.258, 1.696, 21.923], [3.008, 0.58, 22.215], [9.911, 6.792, 18.571], [1.258, 6.945, 21.922], [4.58, 9.909, 19.594], [10.008, 5.831, 22.215], [4.76, 3.164, 23.313], [8.59, 6.271, 15.459], [8.208, 5.451, 17.964], [6.549, 5.676, 20.03], [2.365, 8.504, 14.387], [10.035, 9.183, 13.322], [3.124, 3.28, 19.142], [2.51, 5.828, 13.405], [3.358, 7.079, 18.454], [2.96, 3.221, 13.585], [6.156, 0.653, 12.401], [2.723, 6.998, 16.448], [5.481, 7.983, 12.007], [4.499, 1.516, 12.544], [3.527, 6.669, 14.804], [6.739, 7.087, 13.188], [7.796, 9.555, 13.884], [1.325, 4.416, 15.202], [0.498, 2.568, 19.52], [10.119, 9.417, 15.378], [7.319, 3.315, 14.817], [8.0, 9.525, 15.936], [7.32, 7.544, 16.291]]}, "run_times": ["melt and quench of 2 cells with the learned potential PET-MAD, 64 runs (166 atoms): 2,977 to 4,756 s each on 4 vCPUs (AMD EPYC, Intel Xeon).", "r²SCAN relaxation, 128 runs (166 atoms): 106 to 1,069 s each on 16 vCPUs (AMD EPYC, Intel Xeon).", "HSE06 single point, 4 runs (166 atoms): 467 to 502 s each on 16 vCPUs (AMD EPYC)."]}